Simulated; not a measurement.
{"formula": "CrPd9Zn2", "space_group": "P4/mmm", "property": "Bader charges", "method": {"name": "r²SCAN, with Bader's analysis of the density", "program": "our DFT code", "known_error": "In our tests on over 100 crystals, our DFT code's and VASP's mean charges of an element differed by 0.01 e in the median, and by about 0.3 e at most, in perchlorates, where our DFT code's match a calculation with all the electrons."}, "notes": ["Sites are numbered by element in the order of the structure's list, and are given only where an element's atoms differ by 0.05 e or more.", "A Bader charge is not an oxidation state: in a salt it's usually smaller, and in an alloy it also counts how the atoms share the space.", "Our own script averages the atoms' charges, and gives any maximum of the density on a bond between two like atoms of a non-metal or metalloid to those atoms.", "Electrons between the atoms, as in an electride, count as an atom's unless the density has a maximum there.", "The remaining notes are on the crystal's structure and ground state.", "r²SCAN puts the magnetic metals Cr, Fe and Co too low in energy beside many of their compounds, so one that has been made can seem unstable, most of all where that element is among its competing phases.", "r²SCAN can give a metal moments that are too large, or that the real one lacks, and can choose the wrong order."], "structure": {"cell": {"a": 3.874, "c": 11.666}, "sites": [["Cr", "1a", 0, 0, 0], ["Pd", "1c", 0.5, 0.5, 0], ["Pd", "2e", 0, 0.5, 0.5], ["Pd", "2h", 0.5, 0.5, 0.3328], ["Pd", "4i", 0, 0.5, 0.1674], ["Zn", "2g", 0, 0, 0.3361]], "relaxed_in": "r²SCAN", "starting_structure": "a calculated one from the Alexandria database"}, "values": {"mean_charges_e": {"Cr": 1.04, "Pd": -0.24, "Zn": 0.57}, "charges_of_unlike_sites_e": {"Pd1": -0.34, "Pd2": -0.2, "Pd3": -0.19, "Pd4": -0.26}, "mean_basin_volumes_Å3": {"Cr": 10.6, "Pd": 15.8, "Zn": 11.2}}, "ground_state": {"method": "r²SCAN", "program": "our DFT code", "energy_above_hull_meV_per_atom": 25, "magnetic_order": "antiferromagnetic"}, "run_times": {"this_property": ["Our DFT code, r²SCAN single point with Bader charges (24 atoms, 243 k-points, spin-polarised): 40 s on 16 vCPUs (AMD EPYC)."]}}